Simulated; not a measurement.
{"formula": "HfTi2Ni3PdAs4", "space_group": "Pm", "property": "relaxed structure and formation energy", "method": {"name": "r²SCAN", "program": "dft", "known_error": "On compounds other than oxides and halides in our tests, it missed measured formation enthalpies by 0.06 eV per atom and volumes by 1.6% on average. Its competing phases and elements may have used any of our builds. Put on one zero, their energies agreed within 0.13 meV per atom in nine of ten, but about one magnetic run in fifty ended in another state."}, "notes": ["A learned potential took the relaxation's first steps, and DFT finished it. No distortion of lower symmetry was looked for, except any that an order of spins or orbitals brings, so the crystal may be unstable against one.", "The values with spin–orbit coupling rest on a further run, with no atom moved. All the others leave it out.", "The hull is built from a list of measured and predicted phases of these elements, in the same method. Most of those were relaxed by a learned potential and then loosely by DFT, which in a few left the potential's cell as it was.", "In our tests the cohesive energies of 22 transition metals missed by 0.4 eV per atom on average, and a compound carries its elements' errors in proportion.", "The states at the Fermi level are averaged over about 0.1 eV.", "A label such as Ti1 counts that element's sites, in the structure's order.", "The formation energy is relative to hcp Hf, ω-Ti (lower in r²SCAN than its usual form), ferromagnetic fcc Ni, fcc Pd (ferromagnetic in r²SCAN, unlike the real metal; the moments lower that metal by about 10 meV per Pd atom) and black As (not its usual form).", "Our list of phases has no other structure of this formula, so none was compared."], "values": {"formation_energy_eV_per_atom": -0.756, "energy_above_hull_meV_per_atom": 30, "cohesive_energy_eV_per_atom": 4.87, "band_gap_eV": 0.0, "states_at_fermi_level_per_eV_per_atom": 0.17, "unenhanced_sommerfeld_coefficient_mJ_per_K2_per_mol_of_atoms": 0.4, "density_g_per_cm3": 8.38, "volume_Å3_per_atom": 15.42, "magnetic_order": "none", "formation_energy_with_spin_orbit_eV_per_atom": -0.755, "band_gap_with_spin_orbit_eV": 0.0, "states_at_fermi_level_with_spin_orbit_per_eV_per_atom": 0.17, "dimensions_of_bonding": 3, "is_polar": true, "nearest_neighbours_Å": {"Ni–As": 2.32, "Pd–As": 2.44, "Ti–As": 2.54, "Hf–As": 2.68}, "neighbours": {"Hf": "5 As (3 at 2.68 and 2 at 2.80 Å), 1 Pd at 2.78 Å, 5 Ni (2 at 2.81, 2 at 2.96 and 1 at 2.97 Å) and 2 Ti at 3.29 Å [1 more As at 3.60 Å]", "Ti1": "5 As (1 at 2.68, 2 at 2.70 and 2 at 2.76 Å), 4 Ni (1 at 2.79, 2 at 2.86 and 1 at 3.02 Å), 2 Pd at 2.85 Å, 2 Ti at 3.20 and 3.36 Å and 2 Hf at 3.29 Å", "Ti2": "5 As (1 at 2.54, 2 at 2.55 and 2 at 2.70 Å), 4 Ni (1 at 2.79, 2 at 2.83 and 1 at 3.06 Å), 2 Pd at 2.95 Å and 2 Ti at 3.20 and 3.36 Å [1 more As at 3.56 Å]", "Ni1": "4 As (2 at 2.36, 1 at 2.42 and 1 at 2.43 Å), 2 Ni at 2.75 Å, 4 Ti (2 at 2.83 and 2 at 2.86 Å) and 1 Hf at 2.97 Å", "Ni2": "4 As (2 at 2.40, 1 at 2.42 and 1 at 2.70 Å), 2 Pd at 2.66 Å, 2 Ti at 2.79 and 3.06 Å and 2 Hf at 2.81 Å [NiAs₄ tetrahedron, uneven bonds, angles 99 to 116°]", "Ni3": "4 As (1 at 2.32, 2 at 2.33 and 1 at 2.37 Å), 2 Ni at 2.75 Å, 2 Ti at 2.79 and 3.02 Å and 2 Hf at 2.96 Å", "Pd": "4 As (1 at 2.44, 2 at 2.52 and 1 at 2.53 Å), 2 Ni at 2.66 Å, 1 Hf at 2.78 Å and 4 Ti (2 at 2.85 and 2 at 2.95 Å) [PdAs₄ tetrahedron, angles 96 to 118°]", "As1": "3 Ni (2 at 2.40 and 1 at 2.42 Å), 1 Pd at 2.53 Å and 4 Ti (2 at 2.55 and 2 at 2.76 Å)", "As2": "3 Ni (2 at 2.33 and 1 at 2.43 Å), 1 Pd at 2.44 Å, 1 Hf at 2.68 Å and 4 Ti at 2.70 Å", "As3": "4 Ni (2 at 2.36, 1 at 2.37 and 1 at 2.42 Å), 2 Hf at 2.68 Å and 1 Ti at 2.68 Å", "As4": "2 Ni at 2.32 and 2.70 Å, 2 Pd at 2.52 Å, 1 Ti at 2.54 Å and 2 Hf at 2.80 Å"}, "shortest_distances_of_other_pairs_Å": {"Hf–Hf": 3.74, "Pd–Pd": 3.74}, "lowest_mixture_of_other_formulas": [{"formula": "Ti3Ni4As4", "space_group": "Pm", "share_of_atoms": 0.667, "formation_energy_eV_per_atom": -0.76, "structure_is_from": "OQMD"}, {"formula": "Hf3Pd4As4", "space_group": "Pm", "share_of_atoms": 0.215, "formation_energy_eV_per_atom": -0.847, "structure_is_from": "OQMD"}, {"formula": "Hf3Ni3As4", "space_group": "I-43d", "share_of_atoms": 0.1, "formation_energy_eV_per_atom": -0.851, "structure_is_from": "Alexandria"}, {"formula": "HfPd5As", "space_group": "P4/mmm", "share_of_atoms": 0.017, "formation_energy_eV_per_atom": -0.684, "structure_is_from": "Alexandria"}, {"formula": "NiPd2As2", "space_group": "Ibam", "share_of_atoms": 0.002, "formation_energy_eV_per_atom": -0.381, "structure_is_by_analogy": true}], "energy_above_that_mixture_meV_per_atom": 30}, "structure": {"cell": {"a": 6.269, "b": 3.739, "c": 7.236, "beta": 90.72}, "sites": [["Hf", "1a", 0, 0, 0], ["Ti", "1b", 0.0663, 0.5, 0.3708], ["Ti", "1b", 0.5552, 0.5, 0.5036], ["Ni", "1a", 0.3797, 0, 0.25], ["Ni", "1b", 0.161, 0.5, 0.748], ["Ni", "1b", 0.6687, 0.5, 0.1316], ["Pd", "1a", 0.8925, 0, 0.6257], ["As", "1a", 0.2917, 0, 0.575], ["As", "1a", 0.7633, 0, 0.3056], ["As", "1b", 0.2984, 0.5, 0.0624], ["As", "1b", 0.7396, 0.5, 0.8175]], "relaxed_in": "r²SCAN", "before_relaxation": {"source": "a calculated one from the Open Quantum Materials Database", "space_group": "Pm", "cell": {"a": 6.277, "b": 3.762, "c": 7.297, "beta": 90.68}, "sites": [["Hf", "1a", 0, 0, 0], ["Ti", "1b", 0.067, 0.5, 0.3704], ["Ti", "1b", 0.5559, 0.5, 0.5018], ["Ni", "1a", 0.3791, 0, 0.2498], ["Ni", "1b", 0.1622, 0.5, 0.7488], ["Ni", "1b", 0.6712, 0.5, 0.1315], ["Pd", "1a", 0.891, 0, 0.6266], ["As", "1a", 0.2925, 0, 0.5751], ["As", "1a", 0.7643, 0, 0.3064], ["As", "1b", 0.2989, 0.5, 0.0623], ["As", "1b", 0.7352, 0.5, 0.8167]]}}, "notes_on_the_results": {"notes": ["Through its 5 As, Hf shares edges with 2 Hf, 2 Ti, 5 Ni and 1 Pd, and corners with 4 Ti, 5 Ni and 3 Pd. Through its 5 As, Ti1 shares edges with 2 Hf, 4 Ti, 4 Ni and 2 Pd, and corners with 4 Ti (Ti–As–Ti 136 to 137°) and 8 Ni. Through its 5 As, Ti2 shares edges with 4 Ti, 4 Ni and 2 Pd, and corners with 4 Hf, 4 Ti (Ti–As–Ti 136 to 137°), 6 Ni and 2 Pd. Through its 4 As, Ni1 shares edges with 1 Hf, 4 Ti and 2 Ni, and corners with 3 Hf, 2 Ti, 6 Ni (Ni–As–Ni 105 to 128°) and 2 Pd. Through its 4 As, Ni2 shares edges with 2 Hf, 2 Ti and 2 Pd, and corners with 6 Ti and 8 Ni (Ni–As–Ni 102 to 128°). Through its 4 As, Ni3 shares edges with 2 Hf, 2 Ti and 2 Ni, and corners with 2 Hf, 6 Ti, 4 Ni (Ni–As–Ni 107 to 122°) and 4 Pd. Through its 4 As, Pd shares edges with 1 Hf, 4 Ti and 2 Ni, and corners with 3 Hf, 2 Ti, 6 Ni and 2 Pd (Pd–As–Pd 96°).", "No lower state came from starting with parallel or opposed spins.", "It has no gap, as the valence and conduction bands overlap, by at least 0.26 eV.", "With spin–orbit coupling it has no gap, as the valence and conduction bands overlap by at least 0.24 eV. Without it there is none, as they overlap by at least 0.26 eV. The two overlaps come from different k-points, so a change in them needn't all be the coupling's."]}, "run_times": {"relaxation_and_ground_state": ["The learned potential PET-OMat, first guess at the structure, which DFT may not use (11 atoms): 14 s on 4 vCPUs (AMD EPYC).", "r²SCAN single point, 4 runs (11 atoms): from 28 s (48 k-points, spin-polarised) to 35 s (224 k-points, light settings) on 4 vCPUs (AMD EPYC), summing to 2.0 min.", "r²SCAN single point, 8 runs: from 16 s (11 atoms, 192 k-points, spin-polarised, light settings) to 48 s (22 atoms, 90 k-points, spin-polarised, light settings) on 16 vCPUs (AMD EPYC), summing to 3.7 min.", "r²SCAN relaxation (11 atoms, 216 k-points, 5 steps): 25 s on 16 vCPUs (AMD EPYC).", "r²SCAN single point with band energies, 2 runs (11 atoms, 256 k-points): 31 s (bands at 378 k-points) and 85 s (bands at 1,166 k-points) on 16 vCPUs (AMD EPYC).", "r²SCAN single point with band energies (11 atoms, 256 k-points, bands at 15 k-points): 21 s on 4 vCPUs (AMD EPYC).", "r²SCAN single point with density of states (11 atoms, 108 k-points, 864-point k-mesh for the density of states): 17 s on 16 vCPUs (AMD EPYC).", "r²SCAN+SOC single point with density of states (11 atoms, 108 k-points, 864-point k-mesh for the density of states): 58 s on 16 vCPUs (AMD EPYC).", "r²SCAN+SOC single point with band energies (11 atoms, 108 k-points, bands at 15 k-points): 28 s on 16 vCPUs (AMD EPYC).", "Together these used 2.2 vCPU-hours."]}}